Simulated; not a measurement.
{"formula": "BaSr3Pt8", "space_group": "R3m", "property": "relaxed structure and formation energy", "method": {"name": "r²SCAN", "program": "our DFT code", "known_error": "On alloys and other crystals with few anions or none in our tests, it missed measured formation enthalpies by 0.05 eV per atom and volumes by 1.5% on average. Its competing phases and elements may have used any of our builds. Put on one zero, their energies agreed within 0.13 meV per atom in nine of ten, but about one magnetic run in fifty ended in another state."}, "notes": ["A learned potential took the relaxation's first steps, and DFT finished it. No distortion of lower symmetry was looked for, except any that an order of spins or orbitals brings, so the crystal may be unstable against one.", "The values with spin–orbit coupling rest on a further run, with no atom moved. All the others leave it out. In our tests on six compounds, our DFT code and VASP differed by 0.01 eV per atom on average in the coupling's effect on the formation energy.", "The hull is built from a list of measured and predicted phases of these elements, in the same method. Most of those were relaxed by a learned potential and then loosely by DFT, which in a few left the potential's cell as it was.", "In our tests the cohesive energies of 22 transition metals missed by 0.4 eV per atom on average, and a compound carries its elements' errors in proportion.", "The states at the Fermi level are averaged over about 0.1 eV.", "A label such as Sr1 counts that element's sites, in the structure's order.", "The formation energy is relative to bcc Ba, fcc Sr (ferromagnetic in r²SCAN, unlike the real metal; the moments lower that metal by about 8 meV per Sr atom) and fcc Pt.", "Our list of phases has no other structure of this formula, so none was compared."], "structure": {"cell": {"a": 5.556, "c": 27.283}, "sites": [["Ba", "3a", 0, 0, 0], ["Sr", "3a", 0, 0, 0.1253], ["Sr", "3a", 0, 0, 0.5002], ["Sr", "3a", 0, 0, 0.6249], ["Pt", "3a", 0, 0, 0.3123], ["Pt", "3a", 0, 0, 0.8129], ["Pt", "9b", 0.166, 0.834, 0.3975], ["Pt", "9b", 0.1677, 0.8323, 0.8946]], "relaxed_in": "r²SCAN", "before_relaxation": {"source": "a calculated one from the Alexandria database", "space_group": "R3m", "cell": {"a": 5.612, "c": 27.429}, "sites": [["Ba", "3a", 0, 0, 0], ["Sr", "3a", 0, 0, 0.1253], ["Sr", "3a", 0, 0, 0.5001], ["Sr", "3a", 0, 0, 0.6245], ["Pt", "3a", 0, 0, 0.3121], ["Pt", "3a", 0, 0, 0.8128], ["Pt", "9b", 0.166, 0.834, 0.3974], ["Pt", "9b", 0.1677, 0.8323, 0.8944]]}}, "values": {"formation_energy_eV_per_atom": -0.92, "energy_above_hull_meV_per_atom": 6, "cohesive_energy_eV_per_atom": 5.33, "band_gap_eV": 0.0, "states_at_fermi_level_per_eV_per_atom": 0.58, "unenhanced_sommerfeld_coefficient_mJ_per_K2_per_mol_of_atoms": 1.36, "density_g_per_cm3": 13.39, "volume_Å3_per_atom": 20.26, "magnetic_order": "none", "formation_energy_with_spin_orbit_eV_per_atom": -0.881, "band_gap_with_spin_orbit_eV": 0.0, "states_at_fermi_level_with_spin_orbit_per_eV_per_atom": 0.6, "dimensions_of_bonding": 3, "is_polar": true, "nearest_neighbours_Å": {"Pt–Pt": 2.75, "Sr–Pt": 3.22, "Ba–Pt": 3.26}, "neighbours": {"Ba": "12 Pt (3 at 3.26, 6 at 3.28 and 3 at 3.30 Å) and 4 Sr (3 at 3.40 and 1 at 3.42 Å)", "Sr1": "12 Pt (3 at 3.22, 6 at 3.24 and 3 at 3.26 Å), 3 Sr at 3.40 Å and 1 Ba at 3.42 Å", "Sr2": "12 Pt (3 at 3.23, 6 at 3.24 and 3 at 3.26 Å) and 4 Sr at 3.40 Å", "Sr3": "12 Pt (3 at 3.26, 6 at 3.28 and 3 at 3.31 Å), 1 Sr at 3.40 Å and 3 Ba at 3.40 Å", "Pt1": "6 Pt (3 at 2.80 and 3 at 2.82 Å), 3 Sr at 3.26 Å and 3 Ba at 3.26 Å [icosahedron]", "Pt2": "6 Pt (3 at 2.75 and 3 at 2.76 Å) and 6 Sr at 3.26 Å [icosahedron]", "Pt3": "6 Pt at 2.76 to 2.82 Å, 4 Sr (1 at 3.23, 2 at 3.24 and 1 at 3.31 Å) and 2 Ba at 3.28 Å [icosahedron]", "Pt4": "6 Pt at 2.75 to 2.80 Å, 5 Sr (1 at 3.22, 2 at 3.24 and 2 at 3.28 Å) and 1 Ba at 3.30 Å [icosahedron]"}, "lowest_mixture_of_other_formulas": [{"formula": "SrPt2", "space_group": "Fd-3m", "share_of_atoms": 0.75, "formation_energy_eV_per_atom": -0.946, "structure_is_from": "the Materials Project"}, {"formula": "BaPt2", "space_group": "Fd-3m", "share_of_atoms": 0.25, "formation_energy_eV_per_atom": -0.863, "structure_is_from": "the Materials Project"}], "energy_above_that_mixture_meV_per_atom": 6}, "notes_on_the_results": {"notes": ["The relaxed crystal is itself among the listed phases, one from Alexandria.", "No lower state came from starting with parallel spins."]}, "run_times": {"relaxation_and_ground_state": ["The learned potential PET-MAD, first guess at the structure, which DFT may not use (12 atoms): 11 s on 4 vCPUs (Intel Xeon).", "Our DFT code, r²SCAN single point, 5 runs (12 atoms): from 17 s (32 k-points, spin-polarised) to 36 s (392 k-points) on 4 vCPUs, summing to 2.2 min.", "Our DFT code, r²SCAN relaxation, 2 runs (12 atoms): 13 s (196 k-points, 4 steps) and 24 s (392 k-points, 6 steps) on 16 vCPUs (AMD EPYC).", "Our DFT code, r²SCAN single point with band energies (12 atoms, 196 k-points, bands at 98 k-points): 15 s on 16 vCPUs (AMD EPYC).", "Our DFT code, r²SCAN single point with density of states (12 atoms, 108 k-points, 864-point k-mesh for the density of states): 18 s on 16 vCPUs (AMD EPYC).", "Our DFT code, r²SCAN+SOC single point with density of states (12 atoms, 108 k-points, 864-point k-mesh for the density of states): 45 s on 16 vCPUs (AMD EPYC).", "Together these used 40 vCPU-minutes."]}}